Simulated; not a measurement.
{"molecule": "TiCpCl", "what": "The cross section and rate for the ionisation of chloro(cyclopentadienyl)titanium by electrons, with its polarisability, in the gas", "formula": "C5H5ClTi", "ligands": {"Cp": "cyclopentadienyl"}, "about": "Each species is calculated as one molecule in vacuum, in its lowest form found. Molecules are chosen to fill series, and some have never been made.", "series": ["The ions of MCpCl, in the gas", "The ions of TiClX, in the gas", "The ions of TiCpX, in the gas", "The ions of TiCpₙCl, in the gas", "The ions of TiCp₂₋ₙClₙ, in the gas", "The ions of TiCpClₙ, in the gas"], "method": {"structure": "The lowest form found of the neutral, a triplet, from starts that the learned potential OrbMol-v2 proposed. It was relaxed in ωB97X-D3(BJ), in PySCF.", "cross_section": "The binary-encounter-Bethe (BEB) model of Kim and Rudd (Phys. Rev. A 50, 3954), a formula with no fitted constant, on the binding and kinetic energies of Hartree–Fock orbitals from PySCF 2.15.1. Those are in def2-TZVP. The level with the largest share (96%) of the orbital that ωB97X-D3(BJ)'s ion lacks is moved to ωB97M-V's vertical ionisation energy, as is any that lies above that, and the others keep Hartree–Fock's energies, which are often too deep. The rates depend strongly on those levels, so they're rougher than the peak. It's the total over all the ions that a collision gives, but leaves out excitation followed by autoionisation. Orbitals of like energies are listed together. Atoms beyond Ne have that basis uncontracted, and SBKJC core potentials, after Huo and Kim (Chem. Phys. Lett. 319, 576). Ionisation from those cores is left out.", "on_G₀W₀'s_levels": "The same sum, on ωB97X-D3(BJ)'s orbitals in that basis, with their binding energies from PySCF's G₀W₀ (density-fitted, by analytic continuation), and with no level moved. Each estimates a band of the photoelectron spectrum, without spin–orbit coupling, though beyond about 20 eV a real band often breaks up into satellites. Levels that DFT puts deeper than 40 eV only keep DFT's energies, and are marked so. A level's make-up is Löwdin's, in the free atoms' orbitals. Each spin has levels of its own, which only roughly stand for the ion's multiplets.", "dipole_and_polarisability": "ωB97M-V without its VV10 term, in PySCF, with all electrons in x2c-TZVPPall and diffuse functions. The polarisability is the electronic part alone, from the dipole in small static fields."}, "checks_against_measurements": ["On 1 measured peak cross section of a transition metal's compound, BEB on Hartree–Fock's levels is off by 0.30 Å² (2.0%), but that is too few to judge. BEB on G₀W₀'s levels is off by 9.7%.", "The rates, and the cross sections away from the peak, aren't checked.", "On 23 measured first photoelectron bands of transition metals' compounds (mostly closed shells), G₀W₀ is off by a mean of 0.25 eV (2.6%) and at most 0.7 eV, which passes the limit of 5% that was set beforehand. Their deeper levels aren't checked.", "On 16 measured polarisabilities (of hydrides, halides, three metallocenes and OsO4), ωB97M-V is off by a mean of 0.31 Å³ (3.6%), which passes the limit of 6% that was set beforehand, as do its trends. It had no case like this one, so this counts as unchecked."], "vertical_ionisation_energy_eV": {"ωB97M-V": 6.89, "PBE0-D3(BJ)": 6.84, "r²SCAN-D4": 6.81, "B2GP-PLYP-D3(BJ)": 6.8, "CCSD(T)": 6.89}, "Hartree–Fock_orbitals_[binding_eV,kinetic_eV,electrons]": [[9.1, 72.2, 1, "moved to the ionisation energy"], [9.6, 30.4, 4], [11.1, 99.4, 1], [11.6, 22.2, 4], [12.4, 25.7, 1], [12.7, 35.6, 1], [14.8, 36.9, 4], [15.1, 26.2, 2], [15.5, 34.4, 4], [19.8, 26.2, 2], [20.6, 35.8, 4], [26.7, 41.4, 4], [27.7, 15.5, 2], [32.4, 38.9, 2], [46.6, 64.5, 3], [50.6, 64.8, 3], [76.9, 36.7, 1], [80.2, 36.7, 1], [306.0, 435.9, 10]], "BEB_cross_section_Å²": {"8 eV": 0.096, "10 eV": 0.405, "12 eV": 1.3, "15 eV": 3.29, "20 eV": 6.99, "30 eV": 12.2, "50 eV": 16.4, "70 eV": 17.2, "100 eV": 16.8, "200 eV": 13.3, "500 eV": 7.84, "1000 eV": 4.76}, "its_peak": {"eV": 73, "Å²": 17.3}, "BEB_rate_coefficient_for_Maxwellian_electrons_m³_per_s": {"kT = 2 eV": {"value": 7.5e-16, "with_the_methods'_highest_and_lowest_ionisation_energies": [7.5e-16, 7.6e-16]}, "kT = 3 eV": {"value": 4.8e-15, "with_the_methods'_highest_and_lowest_ionisation_energies": [4.8e-15, 4.9e-15]}, "kT = 5 eV": {"value": 2.7e-14, "with_the_methods'_highest_and_lowest_ionisation_energies": [2.7e-14, 2.7e-14]}, "kT = 10 eV": {"value": 1.3e-13, "with_the_methods'_highest_and_lowest_ionisation_energies": [1.3e-13, 1.3e-13]}}, "on_G₀W₀'s_levels": {"G₀W₀_levels_[binding_eV,kinetic_eV,electrons,make-up]": [[7.0, 73.2, 1, "68% Ti 3d, 22% Ti 4s"], [7.8, 97.2, 1, "92% Ti 3d"], [9.6, 33.1, 4, "87% C 2p"], [11.0, 23.5, 4, "90% Cl 3p"], [11.6, 26.8, 1, "88% Cl 3p"], [11.7, 31.3, 1, "82% Cl 3p"], [13.7, 37.4, 4, "78% C 2p"], [13.9, 27.3, 2, "88% C 2p"], [14.3, 35.3, 4, "70% C 2p, 26% H 1s"], [18.1, 26.6, 2, "56% C 2p, 29% H 1s"], [18.5, 36.7, 4, "48% C 2p, 25% C 2s"], [23.1, 42.3, 4, "55% C 2s, 29% C 2p"], [23.3, 15.7, 2, "91% Cl 3s"], [27.5, 39.6, 2, "62% C 2s, 24% C 2p"], [42.0, 64.2, 3, "98% Ti 3p", "DFT's"], [43.8, 64.6, 3, "99% Ti 3p", "DFT's"], [67.3, 36.5, 1, "98% Ti 3s", "DFT's"], [68.9, 36.6, 1, "98% Ti 3s", "DFT's"], [280.1, 435.4, 10, "99% C 1s", "DFT's"]], "BEB_cross_section_Å²": {"8 eV": 0.0969, "10 eV": 0.496, "12 eV": 1.63, "15 eV": 4.06, "20 eV": 8.26, "30 eV": 14.1, "50 eV": 18.5, "70 eV": 19.4, "100 eV": 18.7, "200 eV": 14.8, "500 eV": 8.65, "1000 eV": 5.24}, "its_peak": {"eV": 71, "Å²": 19.4}, "BEB_rate_coefficient_for_Maxwellian_electrons_m³_per_s": {"kT = 2 eV": 9e-16, "kT = 3 eV": 5.8e-15, "kT = 5 eV": 3.2e-14, "kT = 10 eV": 1.5e-13}, "agreement": "Its first level, at 6.96 eV, is 1% above ωB97M-V's vertical ionisation energy. Its peak is 12% above that on Hartree–Fock's levels, and its rate at kT = 3 eV is 20% above theirs."}, "in_ωB97M-V": {"dipole_moment_D": 3.45, "mean_polarisability_Å³": 14.6}, "atoms_in_ωB97X-D3(BJ)_Å": "Ti 0.000 0.000 0.000; C -0.265 -1.667 1.676; C 0.223 -0.501 2.305; C -0.742 0.522 2.145; C -1.832 -0.017 1.413; C -1.532 -1.372 1.123; H 0.250 -2.615 1.612; H 1.174 -0.404 2.810; H -0.666 1.531 2.526; H -2.738 0.506 1.144; H -2.163 -2.061 0.580; Cl 0.895 0.732 -1.964", "run_times": ["ωB97X-D3(BJ) relaxations of a neutral species, with its vibrations, and its single points in four functionals and with spin–orbit coupling, and its ions at that structure, its Hartree–Fock orbitals and its dipole in small fields, in PySCF (12 atoms): 2,013 s on 8 vCPUs (AMD EPYC).", "ωB97X-D3(BJ) single points of a neutral and its cation, with the neutral's Hartree–Fock orbitals and G0W0 levels, in PySCF (12 atoms): 229 s on 4 vCPUs (Intel Xeon)."]}